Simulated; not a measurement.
{"formula": "NaGaH4", "space_group": "Cmcm", "property": "effective masses", "method": {"name": "r²SCAN without spin–orbit coupling or phonons, as the bare bands' conductivity masses, averaged over each edge's carriers at 300 K", "program": "The DFT code and BoltzTraP2 26.3.1", "known_error": "In our tests against HSE06 with spin–orbit coupling, r²SCAN's mean masses were 8% off for the electrons of 12 semiconductors and 13% off for the holes of nine, which were mostly too light."}, "notes": ["A carrier's mass is the harmonic mean over directions.", "The distance to the next band is the least at one k-point, among the states within 0.1 eV of the edge.", "Coordinates of k are in the reciprocal axes of the conventional cell.", "The remaining notes are on the crystal's structure and ground state.", "The gap in r²SCAN is typically 20 to 30% too narrow, by our tests."], "values": {"electron_mass_mₑ": 0.67, "electron_masses_by_direction_mₑ": {"along c": 0.4, "along a": 0.93, "along b": 1.1}, "electron_density_of_states_mass_mₑ": 0.74, "effective_density_of_conduction_states_at_300_K_per_cm3": 1.6e+19, "conduction_bottom_at": "zone-boundary point k = (1, 0, 0)", "distance_to_the_next_conduction_band_eV": 0.27, "hole_mass_mₑ": 1.4, "hole_masses_by_direction_mₑ": {"along c": 1.2, "along b": 1.3, "along a": 2.1}, "hole_density_of_states_mass_mₑ": 2.0, "effective_density_of_valence_states_at_300_K_per_cm3": 7.1e+19, "valence_top_at": "Γ", "distance_to_the_next_valence_band_eV": 0.0}, "structure": {"cell": {"a": 6.988, "b": 6.335, "c": 7.046}, "sites": [["Na", "4c", 0, 0.1545, 0.25], ["Ga", "4c", 0, 0.6572, 0.25], ["H", "8f", 0, 0.1924, 0.5709], ["H", "8g", 0.183, 0.51, 0.25]], "relaxed_in": "r²SCAN", "starting_structure": "a measured one from the Crystallography Open Database"}, "ground_state": {"method": "r²SCAN", "program": "dft", "energy_above_hull_meV_per_atom": 0, "magnetic_order": "none"}, "run_times": {"this_property": ["r²SCAN single point with band energies, 2 runs (12 atoms, 72 k-points): 8 s (bands at 42 k-points) and 9 s (bands at 69 k-points) on 4 vCPUs (AMD EPYC).", "r²SCAN single point with band energies, 4 runs (12 atoms, 72 k-points): from 6 s to 8 s (both of those: bands at 320 k-points) on 16 vCPUs (AMD EPYC), summing to 29 s.", "BoltzTraP2, band interpolation and Boltzmann transport (12 atoms, 6 bands, 618 irreducible k-points): 37 s on 4 vCPUs (Intel Xeon).", "Together these used 11 vCPU-minutes."]}}